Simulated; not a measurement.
{"material": "amorphous Ti₆₂Zr₃₈ oxide", "nominal_atomic_percent": {"O": 66.67, "Ti": 20.67, "Zr": 12.67}, "how_its_cells_were_made": "The learned potential PET-MAD-S 1.6 cooled 6 melts of about 102 atoms (starting temperature 3300 to 3900 K) at 73 to 86 K/ps, with its pressure corrected to DFT's, to 45% of their starting temperature, and then to 300 K in a few ps. VASP, in r²SCAN+rVV10 without spin, then relaxed each glass's atoms and volume at 0 K. Springs kept the hot anions from pairing. So fast a quench leaves more disorder than a real glass has, and the composition may really crystallise or unmix.", "cell": "Number 1 of 6. One cell's values scatter about the glass's.", "atoms_in_the_cell": {"O": 68, "Ti": 21, "Zr": 13}, "structure": {"method": "A learned potential's quench, last relaxed in r²SCAN+rVV10 by our DFT code.", "cubic_cell_side_angstrom": 10.562, "positions_angstrom": {"O": [[10.29, 0.47, 4.03], [4.27, 9.65, 1.99], [10.42, 8.74, 1.89], [6.44, 1.86, 9.64], [4.82, 10.43, 4.6], [7.76, 8.99, 8.15], [7.2, 1.23, 4.13], [1.01, 3.25, 7.53], [1.02, 4.91, 9.89], [0.34, 8.79, 6.01], [2.61, 0.18, 5.7], [6.19, 4.5, 9.93], [1.39, 8.99, 9.98], [0.08, 2.23, 9.87], [6.16, 8.68, 6.12], [2.31, 2.51, 5.48], [3.01, 4.72, 6.65], [0.83, 0.23, 8.26], [2.28, 1.52, 3.16], [5.93, 6.34, 1.42], [8.8, 0.86, 8.52], [3.75, 6.86, 2.93], [3.59, 8.28, 5.49], [7.75, 6.2, 3.55], [10.37, 7.07, 4.07], [5.52, 3.41, 7.53], [2.98, 6.24, 9.06], [5.86, 8.18, 3.41], [9.03, 3.87, 9.18], [1.96, 4.97, 4.17], [0.99, 6.17, 7.52], [4.05, 7.98, 0.21], [9.74, 0.87, 1.54], [6.91, 10.32, 2.04], [3.42, 1.12, 7.88], [5.75, 4.41, 2.84], [10.08, 5.09, 5.73], [7.83, 3.6, 4.35], [8.42, 2.95, 6.93], [2.13, 9.01, 3.25], [5.34, 6.29, 7.61], [4.03, 8.73, 8.25], [4.21, 1.6, 0.11], [7.07, 5.28, 6.35], [4.9, 2.74, 4.91], [9.74, 6.77, 10.53], [0.18, 5.29, 2.02], [6.34, 7.64, 9.73], [10.03, 7.99, 8.23], [5.01, 5.67, 4.9], [10.51, 2.97, 4.2], [4.66, 1.74, 2.6], [7.92, 8.01, 1.13], [5.83, 0.51, 7.54], [8.4, 4.89, 1.21], [6.82, 2.58, 1.57], [6.12, 10.12, 10.33], [3.33, 3.96, 1.49], [8.53, 7.24, 6.04], [7.99, 6.33, 8.49], [10.39, 1.34, 6.48], [8.36, 10.42, 5.85], [1.81, 7.0, 0.97], [3.42, 3.46, 9.11], [1.9, 0.47, 0.92], [9.11, 9.62, 10.32], [1.02, 2.93, 1.54], [8.61, 9.05, 3.48]], "Ti": [[8.76, 9.8, 1.67], [8.33, 5.27, 5.01], [10.39, 6.99, 6.4], [5.6, 6.27, 3.28], [7.01, 7.33, 7.09], [4.79, 4.88, 6.45], [3.9, 8.63, 3.82], [6.63, 4.58, 1.08], [3.0, 2.18, 1.45], [2.25, 4.6, 8.43], [4.53, 7.29, 9.13], [5.85, 1.13, 0.95], [6.2, 2.75, 3.53], [9.86, 2.46, 8.14], [0.44, 1.75, 2.88], [1.22, 4.05, 5.42], [3.67, 1.46, 4.43], [4.71, 2.19, 8.74], [7.02, 0.21, 8.82], [8.33, 7.79, 9.72], [1.79, 1.31, 6.92]], "Zr": [[10.19, 4.03, 0.38], [2.24, 5.48, 2.21], [0.31, 0.25, 10.28], [6.96, 9.77, 4.43], [4.29, 9.84, 6.68], [5.83, 8.5, 1.12], [0.94, 7.08, 9.51], [9.37, 6.79, 2.21], [2.49, 8.96, 1.16], [0.22, 9.04, 3.97], [7.32, 4.37, 8.25], [8.87, 1.87, 5.18], [9.65, 9.87, 7.34]]}}, "density": {"method": "The volume that VASP's r²SCAN+rVV10 gave after the learned potential's quench.", "known_error": "It was 4% from the measured density (root mean square) in 45 oxide glasses and dense films.", "g_per_cm3": 4.62}, "thermal_conductivity": {"method": "Calculated by the harmonic theory of Allen and Feldman, in r²SCAN+rVV10 without spin, by our plane-wave PAW DFT code. That relaxed the cell's atoms again at its volume, to 0.003 eV/Å, and found its force constants by perturbation theory, at 500 eV and Γ. They were interpolated to 4×4×4 wavevectors, with the long-ranged forces of the Born charges. A mode's diffusivity sums its couplings to the others by the heat flux, and we gave that sum's delta function a Gaussian's standard deviation of 1.2 meV, which is four spacings of the lower half of the modes. The modes have Bose–Einstein statistics, and the structure is frozen at every temperature. Anharmonicity, the long free paths of sound waves, any electrons' heat and a film's interfaces are left out.", "known_error": "It usually reads low, and it failed its check on films. For about 55 bulk oxide glasses at room temperature, it gave a median 0.8 of the measured value, and 0.65 to 1.1 for eight in ten. About a quarter of those were measured as diffusivities, which we multiplied by our own heat capacities. For 19 oxide and nitride films the median was 0.8 too, but that range was 0.5 to 1.6, and it predicted the changes between one laboratory's films no better than assuming none. In–Zn and In–Ga–Zn oxides read 0.45 to 0.75, and no oxide of Hf or Zr could be checked. Other temperatures are nearly unchecked, and the cold values can be much lower still, as Si₃N₄'s was at 100 K.", "cautions": ["Some of these results are doubtful; see the notes after them."], "at_300_k_w_per_m_k": 1.14, "along_x_y_and_z_at_300_k_w_per_m_k": [1.14, 1.1, 1.18], "by_temperature_w_per_m_k": {"100 K": 0.518, "150 K": 0.76, "200 K": 0.933, "250 K": 1.06, "300 K": 1.14, "400 K": 1.25, "500 K": 1.31, "600 K": 1.34}, "notes_on_the_results": {"cautions": ["In this cell, some interpolated modes away from Γ are imaginary, and are left out."]}}, "dielectric_response": {"method": "Perturbation theory in r²SCAN+rVV10 by our DFT code, on a shifted 2×2×2 mesh, with the ions' part from the harmonic modes at Γ. One soft mode can dominate that part in a cell.", "known_error": "These weren't themselves checked against measurements. In 356 oxide cells both constants were a median 2% above those of a method in VASP, whose static constant erred by about 25% against measured oxides. That one was 1.6 to 1.8 times too high for five of nine films with much La or Zr, and only 0.4 to 0.6 of the four highest measured constants, those of Nb₂O₅, SrTa₂O₆, LaLuO₃ and a bismuth borate.", "electronic_dielectric_constant": 5.38, "static_dielectric_constant": 33.0, "mean_born_charges_e": {"O": -2.65, "Ti": 5.2, "Zr": 5.44}}, "run_times": ["r²SCAN+rVV10 relaxation, perturbation theory with a field and Allen–Feldman sums in our DFT code (102 atoms): 587 s on 16 vCPUs (AMD EPYC)."]}